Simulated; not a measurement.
{"formula": "Ba3Zn9Ga2", "space_group": "Immm", "property": "plasma frequency and Fermi velocity", "method": {"name": "r²SCAN", "program": "The DFT code and BoltzTraP2 26.3.1", "known_error": "In our tests on 28 metals, its plasma frequencies missed the measured ones by 13% in the median and were mostly too high, most of all in the magnets Fe and FeSn, at 1.7 and 2.6 times the measured."}, "notes": ["BoltzTraP2 interpolated the bands from 2002 irreducible k-points. The sums over the Fermi surface are at 300 K, without spin–orbit coupling. The plasma frequency is Drude's, unscreened. All electrons are taken to have one mean free path λ, which isn't calculated. Correlations that make electrons heavier are left out."], "caution": "The crystal's structure or ground state is in some doubt; see the notes after the results.", "structure": {"cell": {"a": 4.337, "b": 8.174, "c": 18.628}, "sites": [["Ba", "2a", 0, 0, 0], ["Ba", "4i", 0, 0, 0.2535], ["Zn", "2d", 0.5, 0, 0.5], ["Zn", "8l", 0, 0.3352, 0.1185], ["Zn", "8l", 0, 0.3387, 0.3768], ["Ga", "4h", 0, 0.17, 0.5]], "relaxed_in": "r²SCAN", "starting_structure": "a calculated one from the Alexandria database"}, "values": {"plasma_frequency_eV": 3.35, "rms_fermi_velocity_1e5_m_per_s": 4.05, "resistivity_times_mean_free_path_1e-16_ohm_m2": 20.4, "lowest_plasma_frequency_eV": 2.13, "highest_plasma_frequency_eV": 3.93, "resistivity_times_mean_free_path_along_best_axis_1e-16_ohm_m2": 15.3, "resistivity_times_mean_free_path_along_worst_axis_1e-16_ohm_m2": 37.5}, "ground_state": {"method": "r²SCAN", "program": "dft", "energy_above_hull_meV_per_atom": 133, "magnetic_order": "none"}, "notes_on_the_results": {"notes": ["The plasma frequency is 3.93 eV along a, 3.70 along b and 2.13 along c, with a root mean square of 3.35. On their own k-mesh, these sums have 0.62 states per eV and atom at the Fermi level.", "The resistivity times λ is 15.3 × 10⁻¹⁶ Ω m² along a, 18.2 along b and 37.5 along c, with a harmonic mean of 20.4.", "The remaining notes are on the crystal's structure and ground state.", "The crystal's relaxation moved far from the starting structure.", "Started from a learned potential's guess instead, DFT relaxes the crystal into another form, with space group Immm and 22.82 Å³ per atom, which is 17 meV per atom lower, and which the energy above the hull doesn't count."]}, "run_times": {"this_property": ["r²SCAN single point with band energies, 9 runs (14 atoms, 135 k-points): from 10 s (bands at 48 k-points) to 3.5 min (bands at 2,002 k-points) on 16 vCPUs, summing to 7.4 min.", "BoltzTraP2, band interpolation and Boltzmann transport, 5 runs (14 atoms, 9 bands): from 4 s (48 irreducible k-points) to 35 s (2,002 irreducible k-points) on 4 vCPUs (AMD EPYC), summing to 62 s.", "Together these used 2.0 vCPU-hours."]}}